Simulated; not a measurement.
{"series": "Si2H6* + Cl* → SiH3SiH2* + HCl* on NiSi(111)", "what_changes": "the layer that covers the face", "about": "These values are gathered from the members' own records, and the series may have further members that aren't given here. A pair of members is compared in the methods that have both. The methods disagree on it if two put it in opposite orders, each by more than any stated margin, and it's otherwise too close to tell if one is within that margin. Signs are counted likewise. A percentage is null where the mean size is within the margin. Agreement between methods doesn't show that they're right.", "quantities": [{"quantity": "the top above the reactants, in eV", "methods_and_checks": ["Plane-wave PAW DFT. rev-vdW-DF2 made the structures and vibrations, from starts that learned potentials proposed, and r²SCAN+rVV10, optB88-vdW and RPBE are single points on those structures. optB88-vdW is close kin to rev-vdW-DF2, so their agreement shows little. RPBE has no dispersion, so it binds large fragments too weakly, to the slab and to each other. A star marks what is adsorbed. Energies are electronic, with no zero-point energy unless they say so. PET-MAD ran with D3 dispersion. A covered cell keeps its whole layer, and no barrier to getting through that is counted. Against 15 barriers of small molecules on Ru, Rh, Ir and NiAl, derived from measurements (three are those of functionals that match molecular beams, one of them RPBE), the mean absolute error was 0.41 eV (46% of the mean size) in rev-vdW-DF2, 0.50 (55%) in r²SCAN+rVV10, 0.35 (39%) in optB88-vdW and 0.16 (18%) in RPBE. On average rev-vdW-DF2 put the 7 from the gas 0.56 eV (77%) too low, the 5 splittings on the surface 0.29 eV (31%) too low and the 3 recombinations 0.28 eV (22%) too high. In rev-vdW-DF2, 29 differences between them of over 0.2 eV (0.87 on average) were 58% off, and 86% had the right sign. So rev-vdW-DF2 missed our pass mark (0.2 eV and 25%, with differences under 50% off and 85% right in sign). RPBE met it. Trends between faces are barely tested. No measured case had a halogen, a precursor or a large ligand, or was on Mo or a silicide. That check is of clean faces. Among spectators only two values were checked, water's binding among O on Ru and CO's barrier to burning among O on Rh (with 0.44 of a layer, against the measured 0.5), and the mean absolute error was 0.18 eV (20% of the mean size) in rev-vdW-DF2, 0.33 (37%) in r²SCAN+rVV10, 0.18 (21%) in optB88-vdW and 0.27 (30%) in RPBE. These are too few for a pass."], "members": [{"member": "none", "rev-vdW-DF2": 1.23, "r²SCAN+rVV10": 1.41, "optB88-vdW": 1.19, "RPBE": 1.19}, {"member": "Cl*, 8 in the cell, or 6.9 a nm²", "note": "Its own record lists doubts. ", "rev-vdW-DF2": 1.17, "r²SCAN+rVV10": 1.1, "optB88-vdW": 1.43, "RPBE": 1.38}], "agreement": {"margin": 0.05, "all methods but RPBE": {"on_each_member's_sign": {"agree": 2, "disagree": 0}, "on_each_pair's_order": {"agree": 0, "disagree": 1}}, "all methods": {"on_each_member's_sign": {"agree": 2, "disagree": 0}, "on_each_pair's_order": {"agree": 0, "disagree": 1}}, "r²SCAN+rVV10 against rev-vdW-DF2": {"on_each_member's_sign": {"agree": 2, "disagree": 0}, "on_each_pair's_order": {"agree": 1, "disagree": 0}, "mean_difference": 0.055, "mean_absolute_difference_as_percent_of_the_mean_size": 10.4, "mean_absolute_difference_in_changes_between_members_as_percent_of_their_mean_size": 416.7}, "optB88-vdW against rev-vdW-DF2": {"on_each_member's_sign": {"agree": 2, "disagree": 0}, "on_each_pair's_order": {"agree": 0, "disagree": 1}, "mean_difference": 0.11, "mean_absolute_difference_as_percent_of_the_mean_size": 12.5, "mean_absolute_difference_in_changes_between_members_as_percent_of_their_mean_size": 500.0}, "RPBE against rev-vdW-DF2": {"on_each_member's_sign": {"agree": 2, "disagree": 0}, "on_each_pair's_order": {"agree": 0, "disagree": 1}, "mean_difference": 0.085, "mean_absolute_difference_as_percent_of_the_mean_size": 10.4, "mean_absolute_difference_in_changes_between_members_as_percent_of_their_mean_size": 416.7}}}]}